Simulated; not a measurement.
{"formula": "PbRu2O6", "space_group": "P-31m", "property": "magnetic ground state among collinear orders", "method": {"name": "r²SCAN", "program": "dft", "known_error": "On insulators without a U in our tests, it told rightly whether a magnet has a net moment or is an antiferromagnet in 124 of 135, missed measured ordered moments by 0.4 μB on average, and gave an order to 9 of 22 that really have none. Its competing phases and elements may have used any of our builds. Put on one zero, their energies agreed within 0.13 meV per atom in nine of ten, but about one magnetic run in fifty ended in another state."}, "notes": ["The moments are spins alone, and a site's is that within a sphere whose radius is about 0.4 of its atom's shortest bond. That holds only a third to three quarters of a 4d or 5d ion's spin.", "The values with spin–orbit coupling rest on a further run, with no atom moved and the spins started along c. All the others leave it out.", "The magnetic orders were compared without spin–orbit coupling, which is strong on Ru, and can change which is lowest."], "caution": "Some of these results are doubtful; see the notes after them.", "structure": {"cell": {"a": 5.236, "c": 5.125}, "sites": [["Pb", "1a", 0, 0, 0], ["Ru", "2d", "1/3", "2/3", 0.5], ["O", "6k", 0.3805, 0, 0.2952]], "relaxed_in": "r²SCAN", "starting_structure": "a calculated one from the Open Quantum Materials Database"}, "values": {"magnetic_order": "antiferromagnetic", "kind_of_order_is_decided_in_this_method": true, "net_moment_μB_per_formula_unit": 0.0, "site_moments_μB": {"Ru": [1.34, -1.34]}, "with_spin_orbit": {"sizes_of_spin_moments_μB": {"Ru": 1.33}}, "without_it_on_the_same_k_points": {"sizes_of_spin_moments_μB": {"Ru": 1.34}}, "list_of_orders": [{"order": "the ground state's order (spins opposed in all of the Ru–Ru pairs at 3.00 Å and all at 5.15 Å)", "energy_meV_per_magnetic_atom": -198}, {"order": "spins opposed in all of the Ru–Ru pairs at 3.00 Å and none at 5.15 Å", "energy_meV_per_magnetic_atom": -197}, {"order": "spins opposed in 2/3 of the Ru–Ru pairs at 3.00 Å and all at 5.15 Å", "energy_meV_per_magnetic_atom": -127}, {"order": "spins opposed in 2/3 of the Ru–Ru pairs at 3.00 Å and none at 5.15 Å", "energy_meV_per_magnetic_atom": -120}, {"order": "parallel spins", "energy_meV_per_magnetic_atom": 0}]}, "ground_state": {"method": "r²SCAN", "program": "dft", "energy_above_hull_meV_per_atom": 0}, "notes_on_the_results": {"notes": ["By their coarse meshes of k-points, the list's energies can be several meV off.", "Spins are opposed in all of the Ru–Ru pairs at 3.02 Å.", "This is the lowest state found from nine collinear starts. The list's distances and energies, per Ru, are from rougher runs with fewer k-points, on the structure relaxed from parallel spins. With the two compared states relaxed and with the full k-points, this state lies 219 meV per Ru below parallel spins. The list leaves out further states, from −56 up. In the list, the state at 0 is a metal.", "Without a U, the gap in r²SCAN of a compound with moments on an open d shell can be several times too narrow."]}}